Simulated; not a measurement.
{"formula": "HfZrBiAs", "space_group": "P-3m1", "property": "electric field gradients and quadrupole couplings", "method": {"name": "r²SCAN", "program": "dft", "known_error": "In our tests on 74 crystals, 83 quadrupole couplings of various elements lay typically 10% from the measured ones, and within 25% four times in five, though small ones can be far off."}, "notes": ["The gradients are for atoms at rest. Vzz is the tensor's principal value of largest size. A coupling is the size of eQVzz/h, for the isotope's tabulated quadrupole moment Q (Stone, IAEA, INDC(NDS)-0833, 2021, and for Bi arXiv:2503.19488). A site's number counts its element's sites in the structure's order. The gradients are calculated with harder PAW data than usual, which can change the gradients at elements other than Bi by about a tenth.", "Spin–orbit coupling is left out, which can move the gradients at and beside Hf and Bi. In our tests it moved some heavy elements' by next to nothing, and Bi's in Bi₂Se₃ by over half."], "caution": "Some of these results are doubtful; see the notes after them.", "values": {"sites": {"Hf": {"Vzz_1e21_V_per_m2": -5.6, "asymmetry": 0.0, "isotope": "177Hf", "quadrupole_coupling_size_MHz": 457, "highest_NQR_line_MHz": 97.9}, "Zr": {"Vzz_1e21_V_per_m2": -1.57, "asymmetry": 0.0, "isotope": "91Zr", "quadrupole_coupling_size_MHz": 6.68, "highest_NQR_line_MHz": 2.01}, "Bi": {"Vzz_1e21_V_per_m2": -10.6, "asymmetry": 0.0, "Vzz_axis": "along c", "isotope": "209Bi", "quadrupole_coupling_size_MHz": 108, "highest_NQR_line_MHz": 18.0}, "As1": {"Vzz_1e21_V_per_m2": 0.26, "asymmetry": 0.0, "isotope": "75As", "quadrupole_coupling_size_MHz": 1.94, "highest_NQR_line_MHz": 0.972}, "As2": {"Vzz_1e21_V_per_m2": 1.33, "asymmetry": 0.0, "isotope": "75As", "quadrupole_coupling_size_MHz": 10.0, "highest_NQR_line_MHz": 5.02}}}, "structure": {"cell": {"a": 3.951, "c": 13.474}, "sites": [["Hf", "2d", "1/3", "2/3", 0.1023], ["Zr", "2d", "1/3", "2/3", 0.3957], ["Bi", "2d", "1/3", "2/3", 0.7528], ["As", "1a", 0, 0, 0], ["As", "1b", 0, 0, 0.5]], "relaxed_in": "r²SCAN", "starting_structure": "a calculated one from the Open Quantum Materials Database"}, "ground_state": {"method": "r²SCAN", "program": "dft", "energy_above_hull_meV_per_atom": 1, "magnetic_order": "none"}, "notes_on_the_results": {"notes": ["By Löwdin's projections, Bi's p orbital along the axis of Vzz holds 1.28 electrons, and the two across it 1.21 each on average. These counts move charge from anions to cations, so they compare only between sites with like neighbours, and to about 0.03 electron. In our tests an imbalance of under 0.2 electron followed the gradient poorly.", "At Hf, Zr, As1 and As2, a coarser mesh of k-points may change the gradient by up to a quarter, or by 0.04 × 10²¹ V/m² where it is small."]}, "run_times": {"this_property": ["r²SCAN single point with electric field gradients, 2 runs (8 atoms, 800 eV cutoff): 13 s (1,280 k-points) and 95 s (2,592 k-points) on 16 vCPUs.", "r²SCAN single point (8 atoms, 676 k-points): 53 s on 4 vCPUs (Intel Xeon).", "Together these used 32 vCPU-minutes."]}}